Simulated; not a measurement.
{"formula": "In2Se", "space_group": "Cmcm", "property": "relaxed structure and formation energy", "method": {"name": "r²SCAN+rVV10", "program": "dft", "known_error": "On compounds with a large volume per atom in our tests, it missed measured formation enthalpies by 0.06 eV per atom and volumes by 1.7% on average. Its competing phases and elements may have used one too. Put on one zero, their energies agreed within 0.13 meV per atom in nine of ten, but about one magnetic run in fifty ended in another state."}, "notes": ["A learned potential took the relaxation's first steps, and DFT finished it. No distortion of lower symmetry was looked for, except any that an order of spins or orbitals brings, so the crystal may be unstable against one.", "The hull is built from a list of measured and predicted phases of these elements, in the same method. Most of those were relaxed by a learned potential and then loosely by DFT, which in a few left the potential's cell as it was.", "The states at the Fermi level are averaged over about 0.1 eV.", "A label such as In1 counts that element's sites, in the structure's order.", "The formation energy is relative to fcc In and trigonal Se."], "values": {"formation_energy_eV_per_atom": -0.402, "energy_above_hull_meV_per_atom": 35, "cohesive_energy_eV_per_atom": 3.07, "band_gap_eV": 0.0, "states_at_fermi_level_per_eV_per_atom": 0.21, "unenhanced_sommerfeld_coefficient_mJ_per_K2_per_mol_of_atoms": 0.5, "density_g_per_cm3": 6.52, "volume_Å3_per_atom": 26.21, "magnetic_order": "none", "dimensions_of_bonding": 3, "is_polar": false, "nearest_neighbours_Å": {"In–Se": 2.86}, "neighbours": {"In1": "2 Se at 2.90 Å and 4 In (2 at 3.05 and 2 at 3.08 Å)", "In2": "4 Se (2 at 2.86 and 2 at 3.03 Å) and 2 In at 3.08 Å [InSe₄, with angles of 88, 92 and 175°]", "Se": "6 In (2 at 2.86, 2 at 2.90 and 2 at 3.03 Å) [SeIn₆ octahedron]"}, "lowest_mixture_of_other_formulas": [{"formula": "InSe", "space_group": "R3m", "share_of_atoms": 0.667, "formation_energy_eV_per_atom": -0.654, "structure_is_from": "the Materials Project"}, {"formula": "In", "share_of_atoms": 0.333}], "energy_above_that_mixture_meV_per_atom": 35}, "measured": ["Measured on In2Se (phase not stated): density 6.17 g/cm³."], "structure": {"cell": {"a": 4.102, "b": 12.685, "c": 6.046}, "sites": [["In", "4c", 0, 0.0151, 0.25], ["In", "4c", 0, 0.3334, 0.25], ["Se", "4c", 0, 0.6768, 0.25]], "relaxed_in": "r²SCAN+rVV10", "before_relaxation": {"source": "a calculated one from the Alexandria database", "space_group": "Cmcm", "cell": {"a": 4.202, "b": 12.828, "c": 6.146}, "sites": [["In", "4c", 0, 0.0186, 0.25], ["In", "4c", 0, 0.3348, 0.25], ["Se", "4c", 0, 0.6766, 0.25]]}}, "notes_on_the_results": {"notes": ["Through its 2 Se, In1 shares an edge with 1 In, and corners with 8 In (In–Se–In 88 to 179°). Through its 4 Se, In2 shares edges with 5 In, and corners with 10 In (In–Se–In 88 to 179°).", "Another structure of this formula, one from Alexandria in space group P-3m1, lies 14 meV per atom above the crystal.", "No moments survive from a start with parallel spins."]}, "run_times": {"relaxation_and_ground_state": ["The learned potential PET-MAD, first guess at the structure, which DFT may not use (6 atoms): 13 s on 4 vCPUs (AMD EPYC).", "r²SCAN+rVV10 single point, 4 runs (6 atoms): from 9 s (192 k-points, light settings) to 18 s (560 k-points) on 4 vCPUs (AMD EPYC), summing to 53 s.", "r²SCAN+rVV10 relaxation (6 atoms, 216 k-points, 7 steps): 10 s on 16 vCPUs (AMD EPYC).", "r²SCAN+rVV10 single point with band energies (6 atoms, 320 k-points, bands at 244 k-points): 9 s on 16 vCPUs (AMD EPYC).", "Together these used 9.5 vCPU-minutes."]}}